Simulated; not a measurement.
{"formula": "Tl2NiSnO6", "space_group": "C2", "property": "magnetocrystalline anisotropy and orbital moments", "method": {"name": "r²SCAN with spin–orbit coupling, by second variation with a local stand-in for r²SCAN's exchange–correlation kernel in the spins' response", "program": "dft", "known_error": "On insulators with first-row d³ or high-spin d⁵ ions in our tests, it missed the measured anisotropy by up to 0.35 meV per magnetic atom."}, "notes": ["These values belong to the calculated collinear order, which may well not be the real one, and another order would have others.", "The finest k-mesh has 1,440 points, with 138 empty bands and a smearing of 0.1 eV.", "An element's sites are numbered as they come in the structure.", "The remaining notes are on the crystal's structure and ground state.", "In our tests on oxides of divalent Mn or Ni, the gap in r²SCAN with a U was mostly too narrow, by up to 1.8 eV.", "r²SCAN+U can choose the wrong magnetic order, or give one to a crystal that really has none."], "caution": "Some of these results are doubtful; see the notes after them.", "structure": {"cell": {"a": 9.671, "b": 5.601, "c": 5.385, "beta": 122.9}, "sites": [["Tl", "4c", 0.2499, 0, 0.2201], ["Ni", "2a", 0, 0.4874, 0], ["Sn", "2b", 0, 0.987, 0.5], ["O", "4c", 0.0759, 0.2402, 0.8231], ["O", "4c", 0.0764, 0.7378, 0.8302], ["O", "4c", 0.2435, 0.9675, 0.6034]], "relaxed_in": "r²SCAN+U (U = 2.4 eV on Ni)", "starting_structure": "a calculated one from the Alexandria database"}, "values": {"anisotropy_constant_MJ_per_m3": null}, "ground_state": {"method": "r²SCAN+U", "program": "dft", "energy_above_hull_meV_per_atom": 52, "magnetic_order": "antiferromagnetic"}, "notes_on_the_results": {"notes": ["None of the figures below is given as a value, since r²SCAN loses the gap that the crystal has in its ground state.", "Spin–orbit coupling is added to the collinear state by second variation. In r²SCAN the spin moments within atomic spheres are Ni ±1.64, O1 ±0.03, O2 ±0.04, O3 ±0.04 μB. This calculation leaves out the U, so its moments and gap differ from the ground state's.", "The easiest direction comes out as [0.49 0.17 1]. Spins along [1 −0.78 −0.88] cost 0.0206 meV per magnetic atom more, and along [0.03 1 −0.38], the hardest, 0.0276. The barrier between the first two is K = 0.0270 MJ/m³, to within about 0.0054 from the k-points and their smearing. The order has less symmetry than the crystal, and this is for the domain whose spins are reversed by the shortest step along [1 −1 0] and kept by that along [110].", "Orbital moments within atomic spheres, in second variation, with the spins along [0.49 0.17 1] and then along [1 −0.78 −0.88], and positive where parallel to the atom's spin: Ni 0.078 and 0.085 μB.", "In the calculated order, spins are opposed in all of the Ni–Ni pairs at 5.38 Å and in 2/3 at 5.59 Å. The real crystal's pattern can be another."]}, "run_times": {"this_property": ["r²SCAN single point with force-theorem magnetic anisotropy, 2 runs (20 atoms, spin-polarised): 2.9 min (64 k-points) and 3.9 min (180 k-points) on 16 vCPUs (Intel Xeon).", "r²SCAN single point with force-theorem magnetic anisotropy (20 atoms, 180 k-points, 1,440-point k-mesh for the non-self-consistent bands, spin-polarised): 18 min on 32 vCPUs (Intel Xeon).", "pymatgen, Ewald sums of magnetic dipoles: 1 s on 4 vCPUs (Intel Xeon).", "r²SCAN single point with force-theorem magnetic anisotropy, stopped by an error (20 atoms, 180 k-points, 1,440-point k-mesh for the non-self-consistent bands, spin-polarised): 27 min on 16 vCPUs (Intel Xeon).", "Together these used 19 vCPU-hours."]}}